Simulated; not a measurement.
{"formula": "BaSn", "space_group": "I4_1/amd", "property": "Mössbauer parameters", "of": {"nucleus": "119Sn"}, "method": {"name": "r²SCAN", "program": "dft", "known_error": "In our tests its isomer shifts missed 27 measured ones by 0.12 mm/s on average, and its splittings were typically a quarter off, and too large for tin(II)."}, "notes": ["The parameters are for atoms at rest. Velocities are for the γ ray of 23.87 keV. The splitting has the sign of eQVzz, for the excited level's tabulated quadrupole moment Q of −132 mb (Stone, IAEA, INDC(NDS)-0833, 2021).", "The isomer shift is against CaSnO₃ or SnO₂, from the density at the nucleus by a straight line that is fitted to the measured shifts of 27 sites. How well it ranks similar crystals hasn't been tested.", "Spin–orbit coupling is left out, which can move the gradients at and beside Sn. In our tests it moved some heavy elements' by next to nothing, and Bi's in Bi₂Se₃ by over half."], "structure": {"origin_choice": 2, "cell": {"a": 5.044, "c": 25.319}, "sites": [["Ba", "8e", 0, 0.25, 0.0674], ["Sn", "8e", 0, 0.25, 0.2153]], "relaxed_in": "r²SCAN", "starting_structure": "a calculated one from the Alexandria database"}, "values": {"sites": {"Sn": {"isomer_shift_mm_per_s": 2.09, "quadrupole_splitting_mm_per_s": 1.99, "Vzz_1e21_V_per_m2": -21.8, "asymmetry": 0.8, "Vzz_axis": "at right angles to c"}}}, "ground_state": {"method": "r²SCAN", "program": "dft", "energy_above_hull_meV_per_atom": 36, "magnetic_order": "none"}, "notes_on_the_results": {"notes": ["By Löwdin's projections, Sn's valence shell holds 1.42 s and 2.91 p electrons, of which the p orbital along the axis of Vzz holds 1.16 electrons, and the two across it 0.88 each on average. These counts move charge from anions to cations, so they compare only between sites with like neighbours, and to about 0.03 electron. In our tests such counts followed large changes of a gradient, but not always those of about 10%. In a few test crystals an s electron was worth about +3.6 mm/s of shift, and a p electron −0.4.", "The remaining notes are on the crystal's structure and ground state.", "The crystal lies 36 meV per atom above another structure of this formula, a measured one (COD 2311052) in space group Cmcm."]}, "run_times": {"this_property": ["r²SCAN single point with electric field gradients (8 atoms, 1,600 k-points): 18 s on 16 vCPUs (AMD EPYC).", "r²SCAN single point with electric field gradients (8 atoms, 675 k-points): 29 s on 4 vCPUs (AMD EPYC).", "r²SCAN single point (8 atoms, 288 k-points): 27 s on 4 vCPUs (AMD EPYC).", "Together these used 8.5 vCPU-minutes."]}}